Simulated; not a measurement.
{"formula": "La6Rh2O", "space_group": "P2_1/c", "property": "Bader charges", "method": {"name": "r²SCAN, with Bader's analysis of the density", "program": "our DFT code", "known_error": "In our tests on over 100 crystals, our DFT code's and VASP's mean charges of an element differed by 0.01 e in the median, and by about 0.3 e at most, in perchlorates, where our DFT code's match a calculation with all the electrons."}, "notes": ["Sites are numbered by element in the order of the structure's list, and are given only where an element's atoms differ by 0.05 e or more.", "A Bader charge is not an oxidation state: in a salt it's usually smaller, and in an alloy it also counts how the atoms share the space.", "Our own script averages the atoms' charges, and gives any maximum of the density on a bond between two like atoms of a non-metal or metalloid to those atoms.", "Electrons between the atoms, as in an electride, count as an atom's unless the density has a maximum there."], "caution": "The crystal's structure or ground state is in some doubt; see the notes after the results.", "structure": {"cell": {"a": 6.75, "b": 7.287, "c": 12.382, "beta": 124.67}, "sites": [["La", "4e", 0.0951, 0.1699, 0.4316], ["La", "4e", 0.2512, 0.6619, 0.4366], ["La", "4e", 0.3744, 0.0495, 0.2424], ["Rh", "4e", 0.2122, 0.1214, 0.7675], ["O", "2a", 0, 0, 0]], "relaxed_in": "r²SCAN", "starting_structure": "a calculated one from the Alexandria database"}, "values": {"mean_charges_e": {"La": 0.92, "Rh": -2.03, "O": -1.44}, "charges_of_unlike_sites_e": {"La1": 0.76, "La2": 1.04, "La3": 0.95}, "mean_basin_volumes_Å3": {"La": 28.8, "Rh": 31.8, "O": 13.9}}, "ground_state": {"method": "r²SCAN", "program": "our DFT code", "energy_above_hull_meV_per_atom": 33, "magnetic_order": "ferromagnetic"}, "notes_on_the_results": {"notes": ["The remaining notes are on the crystal's structure and ground state.", "DFT often gives a metal weak moments that the real one lacks, so this one's may not be real."]}, "run_times": {"this_property": ["Our DFT code, r²SCAN single point with Bader charges (18 atoms, 200 k-points, spin-polarised): 3.6 min on 16 vCPUs (Intel Xeon)."]}}